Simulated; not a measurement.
{"formula": "C11H13NO", "space_group": "P2_1", "property": "band gap under pressure", "method": {"name": "r²SCAN+rVV10, from cells of slightly less and more volume with the shape and atoms relaxed, at 0 K", "program": "dft", "known_error": "In our tests of r²SCAN on nine mostly stiff crystals without moments, the gap's dE/d ln V was on average 1.0 eV from the measured one and its dE/dP 7 meV per GPa, though a soft crystal's error per GPa can be many times that."}, "notes": ["Its molecules, chains or layers are only weakly bound to one another, so the modulus, and any slope per GPa, is rough.", "The remaining notes are on the crystal's structure and ground state.", "In a crystal of molecules, the gap in r²SCAN+rVV10 was typically 35 to 45% narrower than by G₀W₀ in our tests."], "caution": "Some of these results are doubtful; see the notes after them.", "values": {"gap_slope_with_pressure_meV_per_GPa": -113, "gap_slope_with_log_volume_eV": 1.13, "least_direct_gap_slope_with_log_volume_eV": null, "hydrostatic_bulk_modulus_GPa": 10.0}, "structure": {"cell": {"a": 7.729, "b": 6.035, "c": 9.52, "beta": 93.42}, "sites": [["C", "2a", 0.0679, 0, 0.2102], ["C", "2a", 0.1203, 0.8694, 0.1014], ["C", "2a", 0.1338, 0.9507, 0.3456], ["C", "2a", 0.1856, 0.0144, 0.7266], ["C", "2a", 0.1954, 0.9393, 0.5791], ["C", "2a", 0.2373, 0.6926, 0.1267], ["C", "2a", 0.2471, 0.7697, 0.3741], ["C", "2a", 0.2838, 0.7639, 0.5236], ["C", "2a", 0.301, 0.6391, 0.2623], ["C", "2a", 0.3941, 0.399, 0.0262], ["C", "2a", 0.3985, 0.6022, 0.6021], ["H", "2a", 0.0232, 0.6339, 0.8105], ["H", "2a", 0.0128, 0.1658, 0.4851], ["H", "2a", 0.0512, 0.0399, 0.7529], ["H", "2a", 0.0708, 0.9013, -0.0055], ["H", "2a", 0.2448, 0.893, 0.7991], ["H", "2a", 0.2522, 0.1729, 0.7444], ["H", "2a", 0.3354, 0.2668, 0.0862], ["H", "2a", 0.3692, 0.4321, 0.5685], ["H", "2a", 0.3889, 0.5014, 0.2828], ["H", "2a", 0.3841, 0.6113, 0.7154], ["H", "2a", 0.4174, 0.3403, 0.9209], ["H", "2a", 0.4645, 0.1295, 0.4158], ["H", "2a", 0.5179, 0.4477, 0.0787], ["O", "2a", 0.2809, 0.5833, 0.0079], ["N", "2a", 0.1073, 0.0532, 0.4715]], "relaxed_in": "r²SCAN+rVV10", "starting_structure": "a measured one from the Crystallography Open Database"}, "ground_state": {"method": "r²SCAN+rVV10", "program": "dft", "energy_above_hull_meV_per_atom": 147, "band_gap_eV": 3.44, "magnetic_order": "none"}, "notes_on_the_results": {"notes": ["With 2% less and more volume (steps of 0.02 in ln V), and the shape and atoms relaxed, the pressure changes by +0.22 and −0.18 GPa, which is a bulk modulus of 10.0 GPa. Each 1% of volume changes a by −0.13%, b by 0.94% and c by 0.18%, and the angles too.", "The r²SCAN+rVV10 gap changes by −22 meV when squeezed and by +23 meV when stretched, so dE/d ln V is 1.13 eV and dE/dP is −112.7 meV per GPa.", "The least direct gap changes by −28 meV when squeezed and by +18 meV when stretched. Those make no single slope. The squeezed side alone gives a dE/d ln V of 1.38 eV and the stretched side 0.89, and neither counts as a result.", "The remaining notes are on the crystal's structure and ground state.", "Its volume ends 5% smaller than in the measured structure from which it began. The calculation leaves out thermal and zero-point expansion."]}, "run_times": {"this_property": ["r²SCAN+rVV10 relaxation in a fixed cell, 7 runs (52 atoms, 90 k-points): from 26 s (1 step) to 1.8 min (10 steps) on 16 vCPUs (Intel Xeon), summing to 9.6 min.", "r²SCAN+rVV10 single point with band energies, 3 runs (52 atoms, 24 k-points, bands at 40 k-points): 15 to 22 s each on 16 vCPUs (Intel Xeon), summing to 58 s.", "Together these used 2.8 vCPU-hours."]}}